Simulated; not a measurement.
{"formula": "Gd2Ti2O7", "space_group": "C2/m", "property": "magnetocrystalline anisotropy and orbital moments", "method": {"name": "r²SCAN with spin–orbit coupling, in the projected form, by second variation, and then self-consistently", "program": "dft", "known_error": "On insulators of Gd and Eu in our tests, the results that passed our checks missed the measured anisotropy by up to 0.4 meV for each such atom. r²SCAN has no unique form for spins that can tilt. On 60 random magnets with small cells, in the DFT code but with older PAW data and coarser k-meshes, the spin–orbit part in its multicollinear form, which we trust less, differed from the projected form's by a median of 21%, and had the other sign for 6."}, "notes": ["In the calculated order, spins are opposed in all of the Gd–Gd pairs at 3.63 Å and in none at 5.22 Å. The real crystal's pattern can be another.", "A half-filled f shell has next to no orbital moment, so its own anisotropy is small. In our tests on gadolinium and on compounds of it and of europium, the results that passed our checks missed the measured anisotropy by up to 0.4 meV for each such atom in insulators, in r²SCAN, and by up to 1.8 in metals, in PBEsol.", "The anisotropy is for 0 K, and includes the dipolar energy. We haven't tested the orbital moments against measurements.", "The remaining notes are on the crystal's structure and ground state.", "In a wide-gap oxide of Ti, V, Nb, Ta, Mo or W, the gap in r²SCAN is typically 0 to 15% below the measured edge of absorption, by our tests.", "r²SCAN can choose the wrong magnetic order, or give one to a crystal that really has none."], "values": {"anisotropy_constant_MJ_per_m3": 0.28, "anisotropy_energy_meV_per_magnetic_atom": 0.14, "easy_axis": "[0.02 0 1]", "hard_axis": "[1 0 0.22]", "direction_is_clear_of_the_known_error": false, "orbital_moments_μB": {"spins along [0.02 0 1]": {"Gd": 0.015}, "spins along b": {"Gd": 0.015}}}, "structure": {"cell": {"a": 6.938, "b": 9.421, "c": 5.216, "beta": 101.39}, "sites": [["Gd", "4g", 0, 0.3078, 0], ["Ti", "4i", 0.2406, 0, 0.4067], ["O", "2c", 0, 0, 0.5], ["O", "4i", 0.4159, 0, 0.7219], ["O", "8j", 0.2366, 0.1607, 0.2117]], "relaxed_in": "r²SCAN", "starting_structure": "a calculated one from the Alexandria database"}, "ground_state": {"method": "r²SCAN", "program": "dft", "energy_above_hull_meV_per_atom": 44, "magnetic_order": "antiferromagnetic"}, "notes_on_the_results": {"notes": ["Spin–orbit coupling is added to the collinear state by second variation, and then self-consistently. In r²SCAN the spin moments within atomic spheres are Gd ±6.84 μB. Without spin–orbit coupling, and on a rough k-mesh, the gap is about 4.4 eV. With the coupling, the narrowest in the self-consistent runs is 4.32 eV.", "The easiest direction comes out as [0.02 0 1]. Spins along b cost 0.143 meV per magnetic atom more, and along [1 0 0.22], the hardest, 0.185. The barrier between the first two is K = 0.275 MJ/m³. K is less than semilocal functionals can miss by for half-filled f shells, so which direction is easier isn't settled.", "In meV per magnetic atom, the energy along b less that along [0.02 0 1] is made of +0.061 from spin–orbit coupling in second variation, −0.002 from making it self-consistent and +0.085 from the dipolar fields between the atoms (without a sample's shape). Half the change in each element's spin–orbit energy is Gd +0.054, Ti −0.004, O +0.002. That splits what two elements cause together equally between them, and would add up to the first part if second order were exact.", "Orbital moments are means over a site's atoms, projected on orthogonalised (Löwdin) atomic orbitals, in second variation, and positive where parallel to the atom's spin.", "The dipolar part is summed over the spin density of the run without spin–orbit coupling. It leaves out each atom's field on itself, taking an atom to be all the points that lie nearest to it. With touching spheres as the atoms, it would be +0.086 meV per magnetic atom, in place of +0.085.", "In its projected form, r²SCAN sees the spin density only along the direction that is being tested, so a tilt of the spins away from that direction has no exchange field.", "The finest k-mesh has 600 points, with a smearing of 0.05 eV. The directions are compared by their free energies at that smearing. The PAW data and the cutoff, of 594 eV, are the defaults of the DFT code.", "The remaining notes are on the crystal's structure and ground state.", "The crystal lies 44 meV per atom above another structure of this formula, one from the Materials Project in space group Fd-3m."]}, "run_times": {"this_property": ["r²SCAN single point (11 atoms, 75 k-points, spin-polarised): 15 s on 16 vCPUs (Intel Xeon).", "NumPy and SciPy, dipolar sum over the spin density: 5 s on 16 vCPUs (Intel Xeon).", "r²SCAN single point with force-theorem magnetic anisotropy, continued from the converged state (11 atoms, 75 k-points, 600-point k-mesh for the non-self-consistent bands, spin-polarised): 3.3 min on 16 vCPUs (Intel Xeon).", "r²SCAN+SOC single point, 4 runs (11 atoms, 600 k-points, non-collinear): 5.7 to 6.3 min each on 16 vCPUs (Intel Xeon), summing to 24 min.", "Together these used 7.4 vCPU-hours."]}}